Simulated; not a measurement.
{"formula": "AgCu2VSe4", "space_group": "P-42m", "property": "piezoelectric response", "method": {"name": "r²SCAN, from the Berry phases and stresses of strained cells, the Born charges and the vibrations at Γ, at 0 K", "program": "dft", "known_error": "In our tests of r²SCAN on three crystals like wurtzite, d₃₃ was 2 to 20% from the measured one, and a soft crystal's coefficients, or those whose electrons' and atoms' parts largely cancel, can be much further off."}, "notes": ["The coefficients are the independent ones of one domain, in Voigt's notation, with x along a and y in the plane of a and b. e is for a held strain, and d for a free crystal. Both change sign in the inverted crystal.", "The remaining notes are on the crystal's structure and ground state.", "r²SCAN puts Cu's and Ag's filled d levels too high, so such a compound's gap is typically 0.6 to 1.1 eV too narrow, and can close."], "values": {"largest_longitudinal_e_C_per_m2": 0.12, "largest_longitudinal_d_pC_per_N": 4.9, "largest_shear_d_pC_per_N": 9.3, "size_of_hydrostatic_d_pC_per_N": 0.0, "largest_longitudinal_g_mV_m_per_N": 72.0, "largest_thickness_coupling_k2_percent": 0.5, "largest_shear_thickness_coupling_k2_percent": 1.3, "largest_clamped_film_e31f_C_per_m2": 0.16, "largest_harvesting_figure_GPa": 0.39, "e_C_per_m2": {"e14": -0.1, "e36": -0.13}, "d_pC_per_N": {"d14": -9.3, "d36": -7.0}, "elastic_constants_GPa": {"C11": 69.3, "C12": 18.0, "C13": 16.1, "C33": 56.4, "C44": 10.4, "C66": 18.4}}, "structure": {"cell": {"a": 5.614, "c": 6.082}, "sites": [["Ag", "1a", 0, 0, 0], ["Cu", "2f", 0.5, 0, 0.5], ["V", "1c", 0, 0, 0.5], ["Se", "4n", 0.2466, 0.2466, 0.2834]], "relaxed_in": "r²SCAN", "starting_structure": "a calculated one, made by putting other elements into a structure from the Materials Project or the Crystallography Open Database and relaxing it with the learned potential PET-OMat"}, "ground_state": {"method": "r²SCAN", "program": "dft", "energy_above_hull_meV_per_atom": 0, "magnetic_order": "none"}, "notes_on_the_results": {"notes": ["The longitudinal e is largest in size along (x, y, z) = (0.58, 0.58, 0.58), at −0.12 C/m². Of that, +0.15 comes from the electrons with the atoms held, and −0.27 from the atoms' shifts.", "A plate's most nearly longitudinal thickness vibration has a coupling k² of up to 0.5%, with the plate's normal along (x, y, z) = (0.55, 0.55, 0.64). Along it, the static permittivity with the cell held is 7.6, and the stiffness against stretching is 49 GPa. A shear thickness vibration's k² is up to 1.3%, with the normal along (x, y, z) = (0.65, 0.00, 0.76). Its motion is along (x, y, z) = (0.00, 1.00, 0.00), with an e of 0.11 C/m² in size and a stiffness at zero field of 13.7 GPa. The static permittivity along that normal is 7.4.", "In a film that its substrate holds in the plane, the transverse coefficient e₃₁,f, which is the charge on its faces for a stretch in the plane, is up to 0.16 C/m² in size, with the film's normal along (x, y, z) = (0.36, 0.36, 0.86). With that normal, e₃₁,f is +0.16 C/m² for a stretch along (x, y, z) = (0.71, −0.71, 0.00), against +0.03 for one across that. Of the +0.16, −0.14 comes from the electrons with the atoms held, and +0.30 from the atoms' shifts. The harvesting figure e₃₁,f²/ε is up to 0.39 GPa, with the normal along (x, y, z) = (0.35, 0.35, 0.87), where the film's relative permittivity is 7.3.", "In size, the largest longitudinal d is 4.9 pC/N, along (x, y, z) = (0.58, 0.58, 0.58). The largest voltage coefficient g of a plate with electrodes on its faces, which is d over the free crystal's permittivity, both along its normal, is 72.0 mV m/N, along (x, y, z) = (0.57, 0.57, 0.59). The largest shear coefficient of any cut is 9.3 pC/N in size, with the field along a, and the shear in the plane normal to the field. The crystal isn't polar, so an equal pressure on all sides gives no polarisation."]}, "run_times": {"this_property": ["r²SCAN DFPT Γ-point phonons, permittivity and Born charges with their ground state (8 atoms, 108 k-points, further k-points of its own for the field's response): 23 s on 16 vCPUs (AMD EPYC).", "r²SCAN single point with Berry-phase polarisation, 5 runs (8 atoms, 6×6×6 k-mesh): 29 to 76 s each on 4 vCPUs (Intel Xeon), summing to 3.7 min.", "Together these used 21 vCPU-minutes."]}}